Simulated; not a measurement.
{"formula": "Cs2KFeCl6", "space_group": "Fm-3m", "property": "Bader charges", "method": {"name": "r²SCAN+U+rVV10 (U = 2.5 eV on Fe), with Bader's analysis of the density", "program": "our DFT code", "known_error": "In our tests on over 100 crystals, our DFT code's and VASP's mean charges of an element differed by 0.01 e in the median, and by about 0.3 e at most, in perchlorates, where our DFT code's match a calculation with all the electrons."}, "notes": ["A Bader charge is not an oxidation state: in a salt it's usually smaller, and in an alloy it also counts how the atoms share the space.", "Our own script averages the atoms' charges, and gives any maximum of the density on a bond between two like atoms of a non-metal or metalloid to those atoms.", "The remaining notes are on the crystal's structure and ground state.", "In our tests on five chlorides and bromides, the gap in r²SCAN with a U was up to 1.5 eV too narrow.", "r²SCAN+U+rVV10 can choose the wrong magnetic order, or give one to a crystal that really has none."], "values": {"mean_charges_e": {"Cs": 0.89, "K": 0.84, "Fe": 1.72, "Cl": -0.72}, "mean_basin_volumes_Å3": {"Cs": 39.2, "K": 18.8, "Fe": 9.0, "Cl": 32.4}}, "structure": {"cell": {"a": 10.635}, "sites": [["Cs", "8c", 0.25, 0.25, 0.25], ["K", "4a", 0, 0, 0], ["Fe", "4b", 0.5, 0.5, 0.5], ["Cl", "24e", 0.2754, 0, 0]], "relaxed_in": "r²SCAN+U+rVV10 (U = 2.5 eV on Fe)", "starting_structure": "a calculated one from the Open Quantum Materials Database"}, "ground_state": {"method": "r²SCAN+U+rVV10", "program": "our DFT code", "energy_above_hull_meV_per_atom": 4, "magnetic_order": "antiferromagnetic"}, "run_times": {"this_property": ["Our DFT code, r²SCAN+U+rVV10 single point with Bader charges (20 atoms, 64 k-points, spin-polarised): 37 s on 16 vCPUs (Intel Xeon)."]}}